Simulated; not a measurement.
{"formula": "C14H13N5O5", "space_group": "P-1", "property": "effective masses", "method": {"name": "r²SCAN+rVV10 without spin–orbit coupling or phonons, as the bare bands' conductivity masses, averaged over each edge's carriers at 300 K", "program": "The DFT code and BoltzTraP2 26.3.1"}, "notes": ["A carrier's mass is the harmonic mean over directions.", "The distance to the next band is the least at one k-point, among the states within 0.1 eV of the edge.", "A density-of-states mass gives the effective density of states at 300 K, and can lie under the conductivity mass where a band isn't parabolic.", "Values are capped at 50 mₑ. A heavier mass is only rough, and the interpolation's noise can make it far too light.", "Coordinates of k are in the reciprocal axes of the conventional cell."], "caution": "The crystal's structure or ground state is in some doubt; see the notes after the results.", "values": {"electron_mass_mₑ": 13, "electron_masses_by_direction_mₑ": {"along a": 5.3, "at 22° from [1−1−1]": 30, "at 20° from [01−1]": "over 50"}, "electron_density_of_states_mass_mₑ": 8.4, "effective_density_of_conduction_states_at_300_K_per_cm3": 6.1e+20, "conduction_bottom_at": "zone-boundary point k = (0.5, 0, 0.5)", "distance_to_the_next_conduction_band_eV": 0.0, "hole_mass_mₑ": 3.0, "hole_masses_by_direction_mₑ": {"at 15° from the normal to the ab plane": 1.1, "at 8° from the normal to the ac plane": 12, "at 14° from a": 32}, "hole_density_of_states_mass_mₑ": 5.0, "effective_density_of_valence_states_at_300_K_per_cm3": 2.8e+20, "valence_top_at": "zone-boundary point k = (0, 0, 0.5)", "distance_to_the_next_valence_band_eV": 0.05}, "structure": {"cell": {"a": 5.814, "b": 7.672, "c": 16.149, "alpha": 82.38, "beta": 81.01, "gamma": 86.44}, "sites": [["C", "2i", 0.0386, 0.4538, 0.1149], ["C", "2i", 0.0309, 0.4839, 0.807], ["C", "2i", 0.0707, 0.2212, 0.5222], ["C", "2i", 0.1015, 0.9716, 0.1008], ["C", "2i", 0.1086, 0.0574, 0.2458], ["C", "2i", 0.1638, 0.5025, 0.2333], ["C", "2i", 0.2074, 0.5481, 0.312], ["C", "2i", 0.2184, 0.9768, 0.1768], ["C", "2i", 0.2306, 0.6957, 0.5524], ["C", "2i", 0.2702, 0.4042, 0.1132], ["C", "2i", 0.2946, 0.6253, 0.4679], ["C", "2i", 0.4195, 0.9938, 0.319], ["C", "2i", 0.4413, 0.9012, 0.1822], ["C", "2i", 0.458, 0.0918, 0.7459], ["H", "2i", 0.0645, 0.8803, 0.7543], ["H", "2i", 0.0425, 0.9307, 0.9016], ["H", "2i", 0.0679, 0.5584, 0.9327], ["H", "2i", 0.071, 0.1539, 0.3956], ["H", "2i", 0.0316, 0.8422, 0.1014], ["H", "2i", 0.225, -0.0063, 0.0426], ["H", "2i", 0.2029, 0.4383, 0.7813], ["H", "2i", 0.2862, 0.1503, 0.7392], ["H", "2i", 0.3245, 0.4825, 0.4751], ["H", "2i", 0.3726, 0.5014, 0.3328], ["H", "2i", 0.4523, 0.6858, 0.4325], ["H", "2i", 0.4933, 0.0059, 0.3755], ["H", "2i", 0.4667, 0.1624, 0.8703], ["O", "2i", 0.255, 0.1566, 0.5399], ["O", "2i", 0.3491, 0.4315, 0.1845], ["O", "2i", 0.3592, 0.322, 0.9832], ["O", "2i", 0.3431, 0.6752, 0.6106], ["O", "2i", 0.381, 0.7292, 0.931], ["N", "2i", 0.0202, 0.7852, 0.5514], ["N", "2i", 0.0481, 0.6409, 0.3539], ["N", "2i", 0.0901, 0.6784, 0.4281], ["N", "2i", 0.2063, 0.0664, 0.3147], ["N", "2i", 0.4264, 0.3278, 0.0521]], "relaxed_in": "r²SCAN+rVV10", "starting_structure": "a measured one from the Crystallography Open Database"}, "ground_state": {"method": "r²SCAN+rVV10", "program": "dft", "energy_above_hull_meV_per_atom": 346, "magnetic_order": "none"}, "notes_on_the_results": {"notes": ["Electrons, whose edge lies at the zone-boundary point k = (0.5, 0, 0.5): 5.27 mₑ along a, 29.6 at 22° from [1−1−1] and 87 at 20° from [01−1], with a harmonic mean of 12.8. Their density-of-states mass, with all bands and valleys, is 8.38 mₑ. At the edge's own wavevector, the next band lies 0.04 eV higher. Among the states within 0.1 eV of the edge, that vertical distance falls to zero.", "The remaining notes are on the crystal's structure and ground state.", "Its volume ends 5% smaller than in the measured structure from which it began. The calculation leaves out thermal and zero-point expansion.", "In our tests on crystals of molecules, so narrow a gap in r²SCAN+rVV10 was typically 25 to 40% narrower than HSE06's, which may itself be too narrow."], "on_the_method": {"known_error": "We have no test on crystals of molecules or on bands as narrow as its electrons' and holes', whose masses depend strongly on the functional, and whose real carriers often hop as small polarons."}}, "run_times": {"this_property": ["r²SCAN+rVV10 single point with band energies, 5 runs (74 atoms, 18 k-points): from 35 s (bands at 50 k-points) to 2.2 min (bands at 320 k-points) on 16 vCPUs, summing to 5.2 min.", "BoltzTraP2, band interpolation and Boltzmann transport (74 atoms, 4 bands, 586 irreducible k-points): 6 s on 4 vCPUs (AMD EPYC).", "Together these used 84 vCPU-minutes."]}}